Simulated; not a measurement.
{"formula": "CoRu4Al5", "space_group": "P4/mmm", "property": "Mössbauer parameters", "of": {"nucleus": "99Ru"}, "method": {"name": "r²SCAN", "program": "dft", "known_error": "In our tests its isomer shifts missed 11 measured ones by 0.06 mm/s on average, of a range of 1.9."}, "notes": ["The parameters are for atoms at rest. Velocities are for the γ ray of 89.4 keV. The coupling is eQVzz, for the excited level's tabulated quadrupole moment Q of +231 mb (Stone, IAEA, INDC(NDS)-0833, 2021). A site's number counts its element's sites in the structure's order.", "The hyperfine field rests on the calculated magnetic order, leaves out its orbital and dipolar parts, which can be as large, and isn't given as a value. In our tests on two oxides, with parallel spins, it was 0.9 and 2.9 times the measured one.", "The isomer shift is against Ru metal, from the density at the nucleus by a straight line that is fitted to the measured shifts of 11 sites. Four of those are complex ions, which we calculated in salts of our own choice. We haven't compared this nucleus's calculated couplings with measured ones.", "The gradients are those of the magnetic state, whose order, uneven filling of the orbitals or slight distortion can give a site a gradient or an asymmetry that the structure's symmetry forbids.", "The remaining notes are on the crystal's structure and ground state.", "r²SCAN puts the magnetic metals Cr, Fe and Co too low in energy beside many of their compounds, so one that has been made can seem unstable, most of all where that element is among its competing phases.", "r²SCAN can give a metal moments that are too large, or that the real one lacks, and can choose the wrong order."], "caution": "Some of these results are doubtful; see the notes after them.", "values": {"sites": {"Ru1": {"isomer_shift_mm_per_s": -0.37, "quadrupole_coupling_mm_per_s": -0.04, "Vzz_1e21_V_per_m2": -0.49, "asymmetry": 0.67, "Vzz_axis": "at right angles to c", "contact_hyperfine_field_T": null}, "Ru2": {"isomer_shift_mm_per_s": -0.37, "quadrupole_coupling_mm_per_s": 0.06, "contact_hyperfine_field_T": null}}, "mean_isomer_shift_mm_per_s": -0.37}, "structure": {"cell": {"a": 2.961, "c": 14.755}, "sites": [["Co", "1a", 0, 0, 0], ["Ru", "2g", 0, 0, 0.1941], ["Ru", "2g", 0, 0, 0.3984], ["Al", "1d", 0.5, 0.5, 0.5], ["Al", "2h", 0.5, 0.5, 0.0948], ["Al", "2h", 0.5, 0.5, 0.2964]], "relaxed_in": "r²SCAN", "starting_structure": "a calculated one from the Alexandria database"}, "ground_state": {"method": "r²SCAN", "program": "dft", "energy_above_hull_meV_per_atom": 14, "magnetic_order": "antiferromagnetic"}, "notes_on_the_results": {"notes": ["At Ru1, a coarser mesh of k-points changes the quadrupole coupling by 0.01 mm/s.", "At Ru1 the calculation gives a contact hyperfine field of size 3.3 T.", "At Ru2, a coarser mesh of k-points changes the quadrupole coupling by 0.02 mm/s.", "So its gradient, in 10²¹ V/m², isn't given as a value: Vzz = +0.75 along c and η = 0.82.", "At Ru2 the calculation gives a contact hyperfine field of size 0.3 T.", "By Löwdin's projections, Ru1's d orbitals hold 7.63 electrons, and dxy + dx²−y² − (dxz + dyz)/2 − dz² is +0.02, with z along the axis of Vzz; Ru2's d orbitals hold 7.60 electrons, and dxy + dx²−y² − (dxz + dyz)/2 − dz² is −0.02, with z along the axis of Vzz. These counts move charge from anions to cations, so they compare only between sites with like neighbours, and to about 0.03 electron. A positive imbalance makes Vzz more positive, but uneven p orbitals, which aren't counted, often outweigh it.", "The remaining notes are on the crystal's structure and ground state.", "In its magnetic order, a distortion strains the crystal by up to 0.3%, which is averaged out in the structure that is given."]}, "run_times": {"this_property": ["r²SCAN single point with electric field gradients, 2 runs (20 atoms, spin-polarised): 87 s (378 k-points) and 2.9 min (720 k-points) on 16 vCPUs (AMD EPYC).", "r²SCAN single point (20 atoms, 432 k-points, spin-polarised): 86 s on 16 vCPUs (AMD EPYC).", "Together these used 92 vCPU-minutes."]}}